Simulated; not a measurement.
{"formula": "ZrO2", "space_group": "P4/n", "property": "Bader charges", "method": {"name": "r²SCAN, with Bader's analysis of the density", "program": "our DFT code", "known_error": "In our tests on over 100 crystals, our DFT code's and VASP's mean charges of an element differed by 0.01 e in the median, and by about 0.3 e at most, in perchlorates, where our DFT code's match a calculation with all the electrons."}, "notes": ["A Bader charge is not an oxidation state: in a salt it's usually smaller, and in an alloy it also counts how the atoms share the space.", "Our own script averages the atoms' charges, and gives any maximum of the density on a bond between two like atoms of a non-metal or metalloid to those atoms.", "The remaining notes are on the crystal's structure and ground state.", "The gap in r²SCAN is typically 20 to 30% too narrow, by our tests."], "structure": {"origin_choice": 2, "cell": {"a": 8.081, "c": 5.03}, "sites": [["Zr", "2c", 0.25, 0.25, 0.1819], ["Zr", "8g", 0.0751, 0.6177, 0.2458], ["O", "2a", 0.25, 0.75, 0], ["O", "2b", 0.25, 0.75, 0.5], ["O", "8g", 0.0432, 0.1607, 0.9248], ["O", "8g", 0.0462, 0.36, 0.3885]], "relaxed_in": "r²SCAN", "starting_structure": "a calculated one from the Materials Project"}, "values": {"mean_charges_e": {"Zr": 2.68, "O": -1.34}, "mean_basin_volumes_Å3": {"Zr": 9.8, "O": 11.5}}, "ground_state": {"method": "r²SCAN", "program": "our DFT code", "energy_above_hull_meV_per_atom": 48, "magnetic_order": "none"}, "notes_on_the_results": {"notes": ["The remaining notes are on the crystal's structure and ground state.", "The crystal lies 48 meV per atom above another structure of this formula, a measured one (COD 2300296) in space group P2_1/c."]}, "run_times": {"this_property": ["Our DFT code, r²SCAN single point with Bader charges (30 atoms, 128 k-points): 12 s on 16 vCPUs (AMD EPYC)."]}}